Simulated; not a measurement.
{"formula": "FeZrTe", "space_group": "F-43m", "property": "band gap", "method": {"name": "HSE06, without phonons or spin–orbit coupling, but for the values that name the coupling", "program": "dft", "known_error": "In our tests on eight compounds of Cr, Fe, Co or Ni without moments, HSE06's gap was always wider than the measured one, by 0.5 to 2.3 eV, about as much as it lay above plain r²SCAN's."}, "notes": ["HSE06's band edges were sought on its k-mesh, at points where the ground state's bands lie at or near their edges, and where its own levels pointed to a narrower gap. So a place that symmetry doesn't fix is usually taken from those bands, and is only rough.", "The change that spin–orbit coupling makes to the gap is from HSE06 made self-consistent with it.", "Coordinates of k are in the reciprocal axes of the conventional cell.", "The remaining notes are on the crystal's structure and ground state.", "r²SCAN puts the magnetic metals Cr, Fe and Co too low in energy beside many of their compounds, so this crystal's energy above the hull may be too high."], "values": {"band_gap_eV": 1.78, "gap_type": "indirect", "valence_top_at": "L", "conduction_bottom_at": "near k = (0.5, 0, 0)", "least_direct_gap_eV": 2.54, "least_direct_gap_at": "X", "band_gap_with_spin_orbit_eV": 1.77, "least_direct_gap_with_spin_orbit_eV": 2.51}, "structure": {"cell": {"a": 6.056}, "sites": [["Fe", "4a", 0, 0, 0], ["Zr", "4c", 0.25, 0.25, 0.25], ["Te", "4d", 0.75, 0.75, 0.75]], "relaxed_in": "r²SCAN", "starting_structure": "a calculated one from the Alexandria database"}, "ground_state": {"method": "r²SCAN", "program": "dft", "energy_above_hull_meV_per_atom": 250, "band_gap_eV": 1.35, "band_gap_with_spin_orbit_eV": 1.35, "magnetic_order": "none"}, "run_times": {"this_property": ["HSE06 single point with band energies (3 atoms, 7×7×7 k-mesh, bands at 4 k-points): 19 s on 16 vCPUs (AMD EPYC).", "HSE06 single point (3 atoms, 4×4×4 k-mesh): 5 s on 16 vCPUs (AMD EPYC).", "HSE06+SOC single point (3 atoms, 4×4×4 k-mesh): 11 s on 16 vCPUs (AMD EPYC).", "Together these used 9.3 vCPU-minutes."]}}